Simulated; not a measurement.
{"formula": "C32H28F6N8O4Zn", "space_group": "P-1", "property": "point defect", "of": {"defect": "Cl on F's site", "site": ["F", "2i", 0.4954, 0.999, 0.662]}, "method": {"name": "r²SCAN+rVV10 supercell at one k-point, searched from several starting structures in PBEsol, relaxed in VASP, given its energies by single points in our DFT code, corrected for its size, and set against HSE06's band edges", "program": "VASP 6.6.1 for the supercells' structures, with our DFT code for their energies, our DFT code for the band edges and the permittivity, and pydefect 0.10.1 for the correction", "known_error": "This sort of defect wasn't checked systematically, but donors' levels deeper than 0.1 eV were 0.4 eV from measured ones on average, and anion vacancies' 0.6 eV; formation energies were 0.5 eV off for Schottky and Frenkel pairs, nearly all in halides, and a like calculation of neutral oxygen vacancies was 0.8 eV off. All those tests but the oxygen vacancies' had VASP's energies for the supercells, and not our DFT code's. The cells weren't relaxed again in our DFT code, which would usually change the energies only slightly. A capture's relaxation and emission peak are more sensitive to that."}, "notes": ["Charges from +2 to −2 were calculated, in a supercell of 79 atoms whose images lie 8.5 Å apart. There, at one mean-value k-point, away from Γ, VASP relaxed 18 defect structures with PBEsol, and then, with r²SCAN+rVV10, the best at each charge that the defect held. A relaxation stops, often at its first step in the second functional, once it is predicted to gain under 4 meV more in the first or 8 meV in the second, and that gain is counted. One that runs out of steps may have up to 50 meV left. The size correction (after Kumagai and Oba) uses a static permittivity of 3.3 to 3.6 by axis. Of three sites it is on the one that is lowest at a charge of 0, by 0.07 and 0.10 eV in PBEsol. Its other charges were started only there, and on another site its levels may differ.", "The remaining notes are on the crystal's structure and ground state.", "The gap in r²SCAN+rVV10 is typically 20 to 30% too narrow, by our tests."], "caution": "Some of these results are doubtful; see the notes after them.", "structure": {"cell": {"a": 8.549, "b": 9.189, "c": 11.257, "alpha": 83.12, "beta": 69.02, "gamma": 68.01}, "sites": [["Zn", "1a", 0, 0, 0], ["C", "2i", 0.0108, 0.3094, 0.3957], ["C", "2i", 0.018, 0.184, 0.2063], ["C", "2i", 0.0958, 0.6302, 0.0623], ["C", "2i", 0.1036, 0.9067, 0.608], ["C", "2i", 0.1063, 0.9844, 0.703], ["C", "2i", 0.1611, 0.5715, 0.5238], ["C", "2i", 0.2204, 0.5133, 0.103], ["C", "2i", 0.2278, 0.5923, 0.3933], ["C", "2i", 0.2574, 0.4424, 0.58], ["C", "2i", 0.2694, 0.7339, 0.0894], ["C", "2i", 0.3583, 0.0917, 0.8795], ["C", "2i", 0.3898, 0.4853, 0.3182], ["C", "2i", 0.4188, 0.3354, 0.5053], ["C", "2i", 0.4676, 0.5081, 0.1774], ["C", "2i", 0.4843, 0.3565, 0.3749], ["C", "2i", 0.4674, 0.9915, 0.2329], ["O", "2i", 0.2606, 0.0107, 0.9149], ["O", "2i", 0.3383, 0.2202, 0.9177], ["N", "2i", 0.0232, 0.8004, 0.6673], ["N", "2i", 0.0306, 0.9262, 0.8184], ["N", "2i", 0.1283, 0.7673, 0.0537], ["N", "2i", 0.3292, 0.5814, 0.12], ["H", "2i", -0.0159, 0.6263, 0.0408], ["H", "2i", 0.0897, 0.3663, 0.3213], ["H", "2i", 0.0926, 0.2423, 0.4532], ["H", "2i", 0.0885, 0.2484, 0.1352], ["H", "2i", 0.1535, 0.914, 0.5058], ["H", "2i", 0.1597, 0.0755, 0.6963], ["H", "2i", 0.1518, 0.6929, 0.35], ["H", "2i", 0.2058, 0.4259, 0.682], ["H", "2i", 0.2498, 0.3889, 0.1131], ["H", "2i", 0.3329, 0.814, 0.0929], ["H", "2i", 0.3913, 0.7288, 0.6836], ["H", "2i", 0.444, 0.6053, 0.8694], ["H", "2i", 0.4936, 0.2346, 0.5482], ["H", "2i", 0.4539, 0.4159, 0.8416], ["F", "2i", 0.3475, 0.9185, 0.2678], ["F", "2i", 0.3829, 0.1398, 0.2031], ["F", "2i", 0.4954, 0.999, 0.662]], "relaxed_in": "r²SCAN+rVV10", "starting_structure": "a measured one from the Crystallography Open Database"}, "values": {"host_band_gap_eV": 5.27, "stable_charges": [0, -1, -2], "transition_levels": [{"charges": "0/-1", "above_valence_band_eV": 4.27, "below_conduction_band_eV": 1.0}, {"charges": "-1/-2", "above_valence_band_eV": 4.92, "below_conduction_band_eV": 0.35}], "formation_energy_with_fermi_level_at_valence_band_top_eV": {"0": 0.68, "-1": 4.95, "-2": 9.87}, "formation_energy_with_fermi_level_in_mid_gap_eV": 0.68, "growth_for_these_energies": {"chemical_potentials_from_elements_at_0_K_eV": {"Cl": -1.99, "F": -3.53}, "in_equilibrium_with": ["the phases into which the crystal would decompose, in its place", "elemental C", "solid C₃H₆N₆", "solid NH₄F from our own calculations", "solid NH₄Cl from the Materials Project"]}, "unpaired_electrons": {"0": 0, "-1": 1, "-2": 0}, "capture_of_a_carrier": {"charge_before": -1, "captures": "hole", "zero_phonon_line_eV": 4.27, "relaxation_energy_eV": null, "mean_phonon_energy_meV": null, "huang_rhys_factor": null, "classical_barrier_to_nonradiative_capture_eV": null, "emission_peak_if_radiative_eV": null, "emission_width_at_300_K_eV": null}}, "ground_state": {"method": "r²SCAN+rVV10", "program": "our DFT code", "energy_above_hull_meV_per_atom": 280, "magnetic_order": "none"}, "notes_on_the_results": {"notes": ["Aligned by the mean electrostatic potential, HSE06's valence-band top lies 0.45 eV below r²SCAN+rVV10's, and its conduction-band bottom 0.44 eV above r²SCAN+rVV10's, whose gap is 4.39 eV with the supercell's settings. Unless it is said below, a deep level stays put while those edges move, so its depth changes by that edge's shift.", "The formation energies and levels are from single points in our DFT code with r²SCAN+rVV10, at the same k-point, on the structures that VASP relaxed: the perfect cell's and the defect's at charges of 0, −1 and −2. The elements' energies are our DFT code's too, as the chemical potentials are. The structures, the spins, the orbitals that decide which states count and the relaxation that follows a capture are VASP's. So are r²SCAN's own gap and band edges above, and the energy by which the perfect crystal traps a carrier, which therefore compares only roughly with the energies here.", "At a charge of 0, it has 1 C at 1.77 Å, where F had 1 C at 1.35 Å, and lies 0.5 Å off the site. At a charge of −1, with one unpaired electron and 59% of the atoms' spin on one C, it has 4 H at 2.35 to 2.78 Å and 1 C at 2.67 Å, where F had 1 C at 1.35 Å and 2 H at 2.38 to 2.58 Å, and lies 1.0 Å off the site. At a charge of −2, it has 5 H at 2.32 to 2.82 Å, where F had 1 C at 1.35 Å and 2 H at 2.38 to 2.58 Å (of which 1 C is now 3.69 Å away), and lies 1.2 Å off the site, and one C atom has moved 1.4 Å away from the defect's site.", "By these energies the crystal can't form from F₂, H₂, N₂ and O₂ at 1000 K and 1 bar (−1.09 eV for F, −0.71 eV for H, −1.03 eV for N and −1.10 eV for O), so, of the growths that its competing phases allow, the one that needs the least of those gases is taken, whether or not it is the best. These energies put the crystal 280 meV per atom above its competing phases of other formulas, so it is taken as level with them, which narrows the chemical potentials' range or fixes them.", "At a charge of −1 the defect can capture a hole from the valence-band top, which frees 4.27 eV. The energy that the atoms then give to phonons is too sensitive to the small forces that were left on the initial structure, so it isn't given, and nor is what follows from it. Any error in HSE06's gap passes into these energies. The hole is taken from its band's edge, though by this method it first traps itself in this crystal, by 0.46 eV, which would lower the zero-phonon line by as much.", "With the Fermi level less than 0.34 eV below the conduction-band bottom its energy is below zero, so it would form until it had pushed the Fermi level back. No growth is in equilibrium with so unstable a crystal. Its own atoms' chemical potentials are on average 0.28 eV higher than those that are used, and one element's may be many times that, which would shift the formation energies, but not the levels. The supercell's shape and volume were held, and the strain around this Cl reaches its images, so the formation energies may be too high or too low.", "The size correction reaches 1.9 eV, so the energy at a charge of −2 is less sure. The level (−1/−2) lies inside r²SCAN's own conduction band, and would leave the gap if it moved with that edge to HSE06's. An electron that might trap itself beside it wasn't sought. Only the nearest neighbours are listed, so longer bonds may be left out. HSE06 often makes so wide a gap too narrow, by a few tenths of an eV or, in the widest, by over 2 eV, so levels may lie further from one edge or both than is given, and one just inside the true gap may be missed. The edges' error also passes into the formation energies of charged states, and of those with a shallow or localised carrier."]}, "run_times": {"this_property": ["Our DFT code, r²SCAN single point, 2 runs (79 atoms): 7 s (18 k-points) and 25 s (60 k-points) on 16 vCPUs (AMD EPYC).", "Our DFT code, r²SCAN single point with band energies, 4 runs (79 atoms): from 15 s (18 k-points, bands at 15 k-points) to 44 s (36 k-points, bands at 4 k-points) on 16 vCPUs, summing to 2.2 min.", "Our DFT code, HSE06 single point with band energies (79 atoms, 12 k-points, bands at 2 k-points): 5.1 min on 32 vCPUs (Intel Xeon).", "Our DFT code, r²SCAN DFPT Γ-point phonons, permittivity and Born charges with their ground state (79 atoms, 18 k-points, further k-points of its own for the field's response): 3.1 min on 16 vCPUs (AMD EPYC).", "pydefect, finite-size charge corrections, 16 runs: 2 to 3 s each on 4 vCPUs (AMD EPYC), summing to 37 s.", "Our DFT code, r²SCAN+rVV10 single point, 4 runs (79 atoms, 1 k-point): from 16 s to 44 s (spin-polarised, charged cell) on 4 vCPUs (Intel Xeon), summing to 1.7 min.", "Our DFT code, r²SCAN+rVV10 single point with band energies (79 atoms, 36 k-points, bands at 4 k-points): 21 s on 16 vCPUs (Intel Xeon).", "Its runs, timed or not, include those on the perfect crystal, and any on an element, but not those behind its hull of competing phases."]}}